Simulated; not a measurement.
{"formula": "TiNb5", "space_group": "Cmmm", "property": "optical response and colour of a metal", "method": {"name": "r²SCAN", "program": "dft", "known_error": "In our tests on 21 metals, its reflectance near 633 nm missed the measured one by 4 percentage points in the median, but by 19 to 28 in copper, TiN and AuAl₂, and in an earlier test by 38 in VN."}, "notes": ["The spectrum is that of independent particles, without local fields or spin–orbit coupling. The free electrons' damping isn't calculated, but taken as 0.1 eV. The transitions between bands are smeared by 0.1 eV, and their lifetimes, which would smooth peaks and dips, are left out.", "A reflectance is a flat surface's at normal incidence, and the colour is that of its mirror reflection in daylight. They and ε are means over polarisations. The film is free-standing and has that mean ε, and the sunlight is AM1.5G. The sphere is far smaller than the wavelength, and a value for a range is a mean over photon energy.", "The lowest plasmon is taken as the first energy at which ε₁ rises through zero with an ε₂ under 2, or under 5 if that zero is sharp. The strongest peak of energy loss can lie far higher. Over 8 eV ε₁ often grazes zero, so the plasmon can be many eV wide, and another zero could have counted. Its energy hasn't been tested against measurement."], "structure": {"cell": {"a": 4.658, "b": 13.899, "c": 3.309}, "sites": [["Ti", "2a", 0, 0, 0], ["Nb", "2c", 0.5, 0, 0.5], ["Nb", "4i", 0, 0.3373, 0], ["Nb", "4j", 0, 0.1701, 0.5]], "relaxed_in": "r²SCAN", "starting_structure": "a calculated one from the Alexandria database"}, "values": {"unscreened_plasma_energy_of_free_electrons_eV": 6.35, "least_unscreened_plasma_energy_over_polarisations_eV": 5.89, "polarisation_of_plasmon_and_onset": "along c", "lowest_plasmon_eV": 10.57, "interband_onset_eV": null, "reflectance_percent": {"450 nm": 54, "550 nm": 52, "633 nm": 56, "650 nm": 58}, "permittivity_at_633_nm": {"ε1": -4.2, "ε2": 15}, "interband_ε2": {"0.5 eV": 150, "0.75 eV": 60, "1 eV": 28, "1.25 eV": 19, "1.5 eV": 16, "2 eV": 15, "3 eV": 17, "5 eV": 16}, "plasmonic_quality_−ε1/ε2_at_633_nm": 0.27, "colour_CIELAB": {"L*": 78, "a*": 2, "b*": -1, "C*": 2}, "sunlight_absorbed_by_an_opaque_piece_percent": 31, "daylight_through_a_10_nm_film_percent": 25, "width_of_hyperbolic_range_eV": 0.0, "absorption_of_a_small_sphere_in_water_um2_per_um3": {"400 to 700 nm": 14, "700 to 1350 nm": 3.7}, "mean_interband_ε2_from_800_to_2500_nm": 43}, "ground_state": {"method": "r²SCAN", "program": "dft", "energy_above_hull_meV_per_atom": 20, "magnetic_order": "none"}, "notes_on_the_results": {"notes": ["The free electrons' plasma energy is 6.35 eV (5.9 along a, 5.9 along b and 7.2 along c). The plasmon is given for light polarised along c, where the crystal conducts best. That polarisation's ε₁ first rises through zero at 2.25 eV, but with an ε₂ of 18 that is too damped to count as a plasmon. The lowest zero that is sharp, or has little loss, is the plasmon at 10.57 eV.", "Up to 8 eV, the mean ε₂ of the transitions between bands has a local peak of 23 at 4.5 eV. For light polarised along c, the ε₂ of the transitions between bands is already over 1 at 0.3 eV, the lowest energy that is looked at, so no onset is given. A clear window, in which it stays under 1 just above the plasmon, is looked for only where the plasmon lies under 5 eV.", "The absorption of a small sphere of it in water has no strong, clear peak between 0.5 and 5 eV. The sphere's plasmon needs ε₁ near −3.5 and a small ε₂.", "From 3.22 eV to 3.72 eV, ε₁ is negative for one polarisation and positive for another, and that is the widest of several such stretches. But to count as hyperbolic it has to be larger in size than ε₂ in both, and no such range is 0.05 eV wide. Within that stretch it comes nearest at 3.36 eV, where ε is −0.89 + 15i along a, 0.94 + 17i along b and −0.01 + 17i along c."]}, "run_times": {"this_property": ["r²SCAN single point with independent-particle optics (6 atoms, 560 k-points, 62 empty bands, k·p interpolation between the k-points): 37 min on 4 vCPUs (Intel Xeon Platinum 8488C)."]}}